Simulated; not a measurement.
{"step": "Cu(acac)2* + H* → Cu(acac)* + Hacac*", "abbreviations": {"Hacac": "acetylacetone (enol), C5H8O2", "acac": "acetylacetonate, C5H7O2"}, "face": "θ-CuAl₂(101)", "about": "Part of a network of reactions for the thermal atomic layer deposition of CuAl2 on itself. The slab was cut from the crystal at rev-vdW-DF2's lattice (a = 6.044, c = 4.870 Å), and is 6.3 Å thick, with its lowest 42% of atoms held and Al and Cu outermost. In rev-vdW-DF2 its surface energy is 20% above that of the lowest face that was tried, (001), at chemical potentials midway between those of the film's equilibria with its two neighbouring solids. In rev-vdW-DF2's tests of this slab with Cl, CO and an adatom, a finer k-mesh than the energies' moved an energy of adsorption by up to 0.03 eV (2.5%), a wider cell (where the site was the same) by 0.01 eV (1.1%), and more held layers by 0.11 eV (10.4%), where the percentages are of those energies' mean size. By rev-vdW-DF2's static energies this ending would take up more Al even at the film's Al-poor limit, so a lone fragment here binds to a face that would probably be partly covered. The film is taken to be this form of the crystal, though it may grow in another, or be amorphous.", "method": "Plane-wave PAW DFT in our DFT code. rev-vdW-DF2 made the structures and vibrations, from starts that learned potentials proposed, and r²SCAN+rVV10, optB88-vdW and RPBE are single points on those structures. optB88-vdW is close kin to rev-vdW-DF2, so their agreement shows little, and RPBE has no dispersion, so it binds large fragments too weakly. A star marks what is adsorbed. Each fragment is alone in its cell on a clean face, where a film that grows is crowded and rough. Energies are electronic, with no zero-point energy unless they say so. The slab is Al64Cu32, with its lowest 40 atoms held, in a cell of 1.88 nm² by 25 Å, with a dipole correction. Its k-mesh is 2×2 shifted for structures and 2×2 shifted for energies, which are extrapolated from a Gaussian smearing of 0.2 eV. Each energy had a search for lower electronic states. rev-vdW-DF2's also tested for a magnet, and the other methods have spin only where it found one. Wavenumbers are with the slab held still, so by the reduced mass the stretch of a bond to one of its atoms is too low, by up to about half where that atom is much the lighter. Reactants and products are each at their lowest found, and apart, from runs that aren't among those timed here. For a metal complex that any cycle doses, a whole silane, H2, O2, O3 and N2O, that is only among the forms in which it lands from the gas. Atoms count as bonded within 1.22 times the sum of their covalent radii plus 0.1 Å, and hollows of different stacking aren't told apart.", "search": "The learned potential PET-MAD began 64 scans, and refined the lowest, which it also tried at 24 other places. Another learned potential climbed from 32 copies of the lowest tops. A second search began from a low pose of Cu(acac)2* that DFT had relaxed. DFT tried 3 of the lowest paths, and a lower one may exist. Moves between sites and conformers are taken to be faster than the step. One calculator jumped between all these structures, which is the likely cause of any warning on its trajectory's energy.", "known_errors": ["Against 15 barriers of small molecules on Ru, Rh, Ir and NiAl, derived from measurements (three are those of functionals that match molecular beams, one of them RPBE), the mean absolute error was 0.41 eV (46% of the mean size) in rev-vdW-DF2, 0.50 (55%) in r²SCAN+rVV10, 0.35 (39%) in optB88-vdW and 0.16 (18%) in RPBE. On average rev-vdW-DF2 put the 7 from the gas 0.56 eV (77%) too low, the 5 splittings on the surface 0.29 eV (31%) too low and the 3 recombinations 0.28 eV (22%) too high. In rev-vdW-DF2, 29 differences between them of over 0.2 eV (0.87 on average) were 58% off, and 86% had the right sign. So rev-vdW-DF2 missed our pass mark (0.2 eV and 25%, with differences under 50% off and 85% right in sign). RPBE met it. Trends between faces are barely tested. No measured case had a halogen, a precursor or a large ligand, or was on Mo or a silicide.", "In all 26 whole reactions that were checked against tabulated enthalpies (of metal halides, carbonyls and RuO₄), all four methods put the way from the gaseous precursor to the film too far uphill, by a mean 1.6 to 1.9 eV a molecule (47% to 57% of the mean size). Their spread doesn't show this error, and how it's shared among the steps is unknown.", "A random 162 steps were searched again on PET-MAD alone, about three times as hard and from another seed. In rev-vdW-DF2 its top was over 0.1 eV lower (about 14% of a typical barrier) in 24, and that much higher in 11. Only 10 of the lower ones were converged saddles that lead to the products, and those were at most 0.5 eV lower.", "As a test of the program alone, VASP made r²SCAN+rVV10 single points on the same structures for 1099 steps of smaller fragments without spin. Its barriers differed from our DFT code's by a mean 0.004 eV (0.6% of their mean size), and by at most 0.03."], "outcome": "On the lowest proposed path DFT couldn't converge this step's saddle, so the barrier is only an estimate, which may be too high or too low. The top is no stationary point: DFT relaxed it with its reacting coordinates held where PET-MAD's path was highest, and with springs on any other bond within the adsorbate that was about to part. ", "reaction_energy_eV": {"rev-vdW-DF2": 0.51, "r²SCAN+rVV10": 0.61, "optB88-vdW": 0.57, "RPBE": 0.54, "range": "0.10 eV, 18% of their mean size (0.10 eV without RPBE)", "signs": "agree"}, "in_rev-vdW-DF2": {"apart": {"Cu(acac)2*": "Cu to 2 Al and 1 Cu; O to 1 Al (×4)", "H*": "H to 1 Al and 1 Cu", "Cu(acac)*": "Cu to 5 Al and 1 Cu; O to 1 Al (×2)", "Hacac*": "O to 2 Al; C to 1 Al; O to 1 Al"}, "at_the_top": {"bonds_to_the_slab_Å": {"Cu1–Al(s)": [2.46, 2.47], "Cu1–Cu(s)": [2.48], "O7–Al(s)": [1.86], "O15–Al(s)": [1.97], "O21–Al(s)": [1.85], "O29–Al(s)": [2.01]}, "own_bonds_Å": {"C2–C6": 1.49, "C6–O7": 1.29, "C6–C8": 1.41, "C8–C10": 1.39, "C10–C11": 1.49, "Cu1–O15": 2.1, "C10–O15": 1.32, "C16–C20": 1.49, "C20–O21": 1.31, "C20–C22": 1.41, "C22–C24": 1.4, "C24–C25": 1.48, "C24–O29": 1.35, "O29–H30": 1.26}, "bader_charge_e": -2.2, "bader_charges_e": {"Cu1": -0.19, "C2": 0.01, "C6": 0.74, "O7": -1.32, "C8": -0.04, "C10": 0.65, "C11": 0.01, "O15": -1.29, "C16": 0.02, "C20": 0.68, "O21": -1.33, "C22": -0.08, "C24": 0.53, "C25": 0.02, "O29": -1.23}, "work_function_eV": {"clean": 4.58, "with_it": 3.39}, "d_band_centre_of_the_bonded_atoms_when_clean_eV": -3.3, "largest_move_of_a_slab_atom_Å": 0.68, "wavenumbers_cm-1": "1248i 44 49 57 61 69 78 93 113 119 127 133 136 141 143 154 167 174 190 193 210 222 225 246 274 275 373 404 407 431 439 500 511 529 546 592 617 638 660 784 809 878 919 922 932 975 987 991 996 1000 1002 1005 1008 1060 1146 1166 1267 1269 1319 1332 1343 1345 1346 1349 1351 1387 1393 1402 1406 1409 1418 1420 1442 1461 1509 1531 2840 2899 2900 2908 2944 2957 2967 2979 3029 3033 3045 3047 3082 3114"}}, "notes": ["Whatever has over nine atoms other than H is in a wider cell than the rest. Each energy is taken against its own cell's clean slab."], "run_times": ["a search for a fragment's poses with the learned potential PET-MAD (125 atoms): 2,151 s on 16 vCPUs (Intel Xeon).", "a search for a step's saddles with the learned potential PET-MAD, 2 runs (126 atoms): 2,754 to 7,757 s each on 16 vCPUs (AMD EPYC, Intel Xeon).", "rev-vdW-DF2 search for a saddle and its ends in our DFT code, with the learned potential PET-MAD choosing the steps, 2 runs (126 atoms): 1,776 to 6,853 s each on 16 vCPUs (AMD EPYC, Intel Xeon).", "rev-vdW-DF2 relaxation of a slab in our DFT code (96 atoms): 142 s on 16 vCPUs (Intel Xeon).", "rev-vdW-DF2 single point on a slab in our DFT code, with a search for lower electronic states, 3 runs (96 to 126 atoms): 40 to 556 s each on 16 vCPUs (Intel Xeon).", "r²SCAN+rVV10 single point on a slab in our DFT code, with a search for lower electronic states, 2 runs (96 to 126 atoms): 136 to 221 s each on 16 vCPUs (Intel Xeon).", "optB88-vdW single point on a slab in our DFT code, with a search for lower electronic states, 2 runs (96 to 126 atoms): 31 to 53 s each on 16 vCPUs (AMD EPYC).", "RPBE single point on a slab in our DFT code, with a search for lower electronic states, 2 runs (96 to 126 atoms): 27 to 42 s each on 16 vCPUs (AMD EPYC, Intel Xeon).", "searches for saddles and their ends with a learned potential, and not DFT (126 atoms): 17 s on one shared H100.", "rev-vdW-DF2 force constants of an adsorbate by finite differences in our DFT code, 5 runs (126 atoms): 905 to 2,286 s each on 16 vCPUs (AMD EPYC, Intel Xeon)."]}